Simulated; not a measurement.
{"formula": "CaCO3", "space_group": "Pnma", "property": "the electronic and static permittivities, Born charges and optical vibrations at Γ", "method": {"name": "the dielectric response, starting from the crystal as relaxed in HSEsol", "program": "our DFT code", "run_in": "HSEsol", "as_run": ["Our DFT code calculated the response to a field and the vibrations at Γ by perturbation theory in HSEsol, for the relaxed crystal. The force constants come from a coarser k-mesh than usual, and are corrected by the change that r²SCAN shows between the two."], "by_quantity": ["birefringence: HSEsol, of the electrons alone, at long wavelengths; in size", "refractive index: HSEsol, of the electrons alone, at long wavelengths"], "in_general": "Perturbation theory gives the electronic permittivity and, except in most magnets, the Born charges. Where it can't take the ground state's functional, another stands in. Harmonic vibrations give the ions' part. Against measurements, r²SCAN's electronic permittivity was typically 5% off (HSE06's 2%), at worst 31% high or 66% low, and the top frequency 3%. Across 120 crystals, r²SCAN's static permittivity was typically 4% off below 20, and 21% above. Our DFT code gives the electrons' response and force constants. A repeat uses VASP. Our own scripts take slopes where runs give only forces or Berry phases, impose symmetry and sum rules, find the modes, and apply Gonze and Lee's formulas."}, "notes": ["Our DFT code calculated the response to a field and the vibrations at Γ by perturbation theory in HSEsol, for the relaxed crystal. The force constants come from a coarser k-mesh than usual, and are corrected by the change that r²SCAN shows between the two."], "values": {"electronic_permittivity": 2.71, "static_permittivity": 9.2, "refractive_index": 1.645, "birefringence": 0.148, "lowest_optical_vibration_at_Γ_in_cm⁻¹": 92, "highest_vibration_at_Γ_without_the_longitudinal_shift_in_cm⁻¹": 1655, "highest_vibration_at_Γ_with_the_longitudinal_shift_in_cm⁻¹": 1666}, "structure": {"cell": {"a": 5.649, "b": 4.917, "c": 7.892}, "sites": [["Ca", "4c", 0.2406, 0.25, 0.085], ["C", "4c", 0.0861, 0.25, 0.7382], ["O", "4c", 0.0961, 0.25, 0.5775], ["O", "8d", 0.0883, 0.0257, 0.8199]], "relaxed_in": "HSEsol", "starting_structure": "a measured one from the Crystallography Open Database"}, "notes_on_the_results": {"notes": ["Electronic permittivity ε∞, with the ions held: 2.39 along a, 2.86 along b and 2.87 along c, with a mean of 2.71. Well below the gap and above the vibrations, the mean gives a refractive index of 1.645, and the birefringence is 0.148.", "Born charges in e, as means over directions: Ca +2.47, C +2.09 (principal values +0.53, +2.83 and +2.92), O1 −1.50 (principal values −2.32, −1.25 and −0.94), O2 −1.53 (principal values −2.34, −1.31 and −0.94).", "Static permittivity, with the ions free and the cell held: 6.91 along a, 12.5 along b and 8.23 along c, with a mean of 9.21. Of the 6.51 that the ions add to the mean, 1.83 comes from the vibration at 215 cm⁻¹ (kinetic energy 51% Ca and 44% O), 1.35 from that at 211 cm⁻¹ (59% Ca and 32% O) and 1.22 from that at 92 cm⁻¹ (91% O). The polar vibrations' mean frequency, weighted by what each adds and taken over inverse squares, is 161 cm⁻¹.", "Optical vibrations at Γ, without the longitudinal shift, run from 92 to 1655 cm⁻¹, and number 57. The lowest one's kinetic energy is 91% O, and the highest one's 71% C and 29% O. With the field that a long polar wave brings, the highest frequency in any direction is 1666 cm⁻¹."]}, "run_times": {"this_calculation": ["Our DFT code, HSEsol DFPT Γ-point phonons with their ground state (20 atoms, 24 k-points): 8.9 min on 16 vCPUs (AMD EPYC).", "Our DFT code, r²SCAN DFPT Γ-point phonons with their ground state, 2 runs (20 atoms): 59 s (24 k-points) and 88 s (54 k-points) on 16 vCPUs (AMD EPYC).", "Our DFT code, HSEsol single point (20 atoms, 18 k-points): 34 s on 16 vCPUs (AMD EPYC).", "Our DFT code, HSEsol DFPT permittivity and Born charges with their ground state (20 atoms, 18 k-points): 4.5 min on 16 vCPUs (AMD EPYC).", "Together these used 4.4 vCPU-hours."]}}